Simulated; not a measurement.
{"formula": "Mg2ZnTe3", "space_group": "Cc", "property": "Raman spectrum", "method": {"name": "harmonic modes at Γ, from force constants by displacements in r²SCAN+rVV10, and Born charges and Raman tensors by perturbation theory in r²SCAN, with Placzek's formula for a powder's areas at 532 nm and 300 K, off resonance", "program": "The DFT code, with our own scripts for the modes, their symmetries and their areas", "known_error": "In our tests on 40 insulators, half of 110 measured Raman lines were met within 1.4%, and nine in ten within 7%; the line of largest area was the one that is measured strongest in 8 of 10 crystals (whose spectra we took from memory), and no efficiency was set against a measured one."}, "notes": ["Strongest means of largest area. Widths aren't calculated, and a narrow line may stand taller.", "Only a few kinds of bond are examined in naming a mode's motion, so it may also stretch others.", "Stability away from Γ wasn't calculated.", "The values leave out spin–orbit coupling.", "The remaining notes are on the crystal's structure and ground state.", "The gap in r²SCAN+rVV10 is typically 20 to 30% too narrow, by our tests.", "With spin–orbit coupling a gap in r²SCAN+rVV10 is usually too narrow, so it needn't be nearer the real one than the gap without."], "caution": "Some of these results are doubtful; see the notes after them.", "values": {"lines_allowed_by_symmetry": 33, "strongest_line_cm-1": 59, "strongest_line_percent_of_area": 17, "strongest_line_efficiency_1e-9_per_cm_per_sr": 20, "total_efficiency_1e-9_per_cm_per_sr": 120, "lines": [{"frequency_cm-1": 40, "symmetry": "A″", "area_percent_of_strongest": null, "kinetic_energy_and_motion": "Te 75%, Zn 16%"}, {"frequency_cm-1": 40, "symmetry": "A′", "area_percent_of_strongest": null, "kinetic_energy_and_motion": "Te 76%"}, {"frequency_cm-1": 53, "symmetry": "A′", "area_percent_of_strongest": 25, "kinetic_energy_and_motion": "Te 81%"}, {"frequency_cm-1": 53, "symmetry": "A″", "area_percent_of_strongest": 6, "kinetic_energy_and_motion": "Te 73%, Zn 18%"}, {"frequency_cm-1": 59, "symmetry": "A′", "area_percent_of_strongest": 100, "kinetic_energy_and_motion": "Te 69%, Zn 23%"}, {"frequency_cm-1": 62, "symmetry": "A″", "area_percent_of_strongest": 50, "kinetic_energy_and_motion": "Te 77%"}, {"frequency_cm-1": 75, "symmetry": "A″", "area_percent_of_strongest": 80, "kinetic_energy_and_motion": "Te 73%, Zn 16%"}, {"frequency_cm-1": 76, "symmetry": "A′", "area_percent_of_strongest": 74, "kinetic_energy_and_motion": "Te 74%"}, {"frequency_cm-1": 80, "symmetry": "A″", "area_percent_of_strongest": 35, "kinetic_energy_and_motion": "Te 73%, Zn 15%"}, {"frequency_cm-1": 80, "symmetry": "A′", "area_percent_of_strongest": 41, "kinetic_energy_and_motion": "Te 71%, Zn 18%"}, {"frequency_cm-1": 114, "symmetry": "A′", "area_percent_of_strongest": 7, "kinetic_energy_and_motion": "Te 97%"}, {"frequency_cm-1": 115, "symmetry": "A″", "area_percent_of_strongest": 1, "kinetic_energy_and_motion": "Te 97%"}, {"frequency_cm-1": 122, "symmetry": "A″", "area_percent_of_strongest": "<1", "kinetic_energy_and_motion": "Te 93%"}, {"frequency_cm-1": 124, "symmetry": "A′", "area_percent_of_strongest": 13, "kinetic_energy_and_motion": "Te 95%"}, {"frequency_cm-1": 127, "symmetry": "A″", "area_percent_of_strongest": "<1", "kinetic_energy_and_motion": "Te 97%"}, {"frequency_cm-1": 166, "symmetry": "A′", "area_percent_of_strongest": 7, "kinetic_energy_and_motion": "Zn 63%, Te 37%; stretches Zn–Te"}, {"frequency_cm-1": 166, "symmetry": "A″", "area_percent_of_strongest": 4, "kinetic_energy_and_motion": "Zn 65%, Te 35%; stretches Zn–Te"}, {"frequency_cm-1": 167, "symmetry": "A′", "area_percent_of_strongest": 12, "kinetic_energy_and_motion": "Zn 68%, Te 32%; stretches Zn–Te"}, {"frequency_cm-1": 168, "symmetry": "A″", "area_percent_of_strongest": 5, "kinetic_energy_and_motion": "Zn 64%, Te 36%; stretches Zn–Te"}, {"frequency_cm-1": 171, "symmetry": "A′", "area_percent_of_strongest": 6, "kinetic_energy_and_motion": "Zn 60%, Te 40%; stretches Zn–Te"}, {"frequency_cm-1": 172, "symmetry": "A″", "area_percent_of_strongest": 10, "kinetic_energy_and_motion": "Zn 70%, Te 29%; stretches Zn–Te"}, {"frequency_cm-1": 241, "symmetry": "A′", "area_percent_of_strongest": 14, "kinetic_energy_and_motion": "Mg 83%, Te 16%; stretches Mg–Te"}, {"frequency_cm-1": 242, "symmetry": "A″", "area_percent_of_strongest": 9, "kinetic_energy_and_motion": "Mg 84%, Te 16%; stretches Mg–Te"}, {"frequency_cm-1": 243, "symmetry": "A′", "area_percent_of_strongest": 8, "kinetic_energy_and_motion": "Mg 84%, Te 16%; stretches Mg–Te"}, {"frequency_cm-1": 243, "symmetry": "A″", "area_percent_of_strongest": 5, "kinetic_energy_and_motion": "Mg 84%, Te 16%; stretches Mg–Te"}, {"frequency_cm-1": 246, "symmetry": "A′", "area_percent_of_strongest": 13, "kinetic_energy_and_motion": "Mg 85%, Te 15%; stretches Mg–Te"}, {"frequency_cm-1": 248, "symmetry": "A″", "area_percent_of_strongest": 10, "kinetic_energy_and_motion": "Mg 88%; stretches Mg–Te"}, {"frequency_cm-1": 249, "symmetry": "A′", "area_percent_of_strongest": 13, "kinetic_energy_and_motion": "Mg 85%; stretches Mg–Te"}, {"frequency_cm-1": 249, "symmetry": "A″", "area_percent_of_strongest": 24, "kinetic_energy_and_motion": "Mg 87%; stretches Mg–Te"}, {"frequency_cm-1": 256, "symmetry": "A′", "area_percent_of_strongest": 10, "kinetic_energy_and_motion": "Mg 92%; stretches Mg–Te"}, {"frequency_cm-1": 259, "symmetry": "A″", "area_percent_of_strongest": 5, "kinetic_energy_and_motion": "Mg 94%; stretches Mg–Te"}, {"frequency_cm-1": 262, "symmetry": "A′", "area_percent_of_strongest": 6, "kinetic_energy_and_motion": "Mg 94%; stretches Mg–Te"}, {"frequency_cm-1": 270, "symmetry": "A″", "area_percent_of_strongest": "<1", "kinetic_energy_and_motion": "Mg 95%; stretches Mg–Te"}], "optical_modes_by_where_symmetry_allows_them": {"Raman and infrared": "16A′ + 17A″"}, "mean_electronic_permittivity": 5.76}, "structure": {"cell": {"a": 7.737, "b": 13.444, "c": 7.714, "beta": 109.17}, "sites": [["Mg", "4a", 0, 0.0841, 0], ["Mg", "4a", 0.0006, 0.253, 0.5006], ["Zn", "4a", 0.0012, 0.4199, 0.0014], ["Te", "4a", 0.3633, 0.4159, 0.1189], ["Te", "4a", 0.3799, 0.2421, 0.6199], ["Te", "4a", 0.3824, 0.077, 0.1364]], "relaxed_in": "r²SCAN+rVV10", "starting_structure": "a calculated one from the Alexandria database"}, "ground_state": {"method": "r²SCAN+rVV10", "program": "dft", "energy_above_hull_meV_per_atom": 14, "magnetic_order": "none"}, "notes_on_the_results": {"notes": ["Its lines under 50 cm⁻¹ aren't counted among the strongest, in the shares or in the efficiencies. They lie close to the laser's own line, and their areas go nearly as the inverse square of an unsure frequency. As calculated, and in percent of the strongest line above 50 cm⁻¹, those areas are 1 at 40 and 2 at 40 cm⁻¹.", "The line at 75 cm⁻¹ is 80% as strong as the strongest, so the calculation's error could make them change places.", "In the vibration at 59 cm⁻¹, with the largest move of an atom taken as 0.1 Å, the first-order changes of length include −0.01 to +0.02 Å for Zn–Te (2.65 to 2.66 Å long).", "With a least direct gap of only 2.60 eV in r²SCAN+rVV10, the Raman strengths are rough, and in our test a gap of 1.2 eV gave ZnO the wrong strongest line. They grow fast as a gap narrows, so any error in the gap shows in them, and a laser of 2.33 eV that is near the real gap, or above it, gives other strengths, by resonance.", "Polar modes are given at their transverse frequencies, with only the Raman area that is scattered within about 15 cm⁻¹ of those. Their longitudinal and oblique waves scatter at other frequencies, up to 286 cm⁻¹, and are left out of the lines, the total and the shares."]}, "run_times": {"this_property": ["r²SCAN+rVV10 finite-difference Γ-point phonons with their ground state (12 atoms, 36 k-points): 2.6 min on 16 vCPUs (AMD EPYC).", "r²SCAN DFPT permittivity and Born charges with their ground state (12 atoms, 36 k-points, further k-points of its own for the field's response): 7.0 min on 4 vCPUs (Intel Xeon Platinum 8259CL).", "r²SCAN DFPT Raman tensors and χ⁽²⁾ with their ground state (12 atoms, 3×3×3 k-mesh, 5×5×5 k-mesh for the density and further k-points of its own for the field's response): 9.3 min on 16 vCPUs (AMD EPYC).", "Together these used 3.7 vCPU-hours."]}}